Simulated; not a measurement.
{"material": "LaZn₅ on ZnO(10-10)", "family": "contacts to zinc oxide and gallium oxide", "design": {"semiconductor": "ZnO", "face": "(10-10)", "contact": "LaZn5"}, "name": "LaZn₅ on ZnO(10-10)", "semiconductor": "ZnO", "semiconductor_face": "(10-10)", "contact": "LaZn5", "contact_structure": "relaxed from COD 2233312", "contact_space_group": "P6/mmm", "spin": "none, so any magnetic order is left out", "terminating_element": null, "segregated_element": null, "method": "Periodic cells of alternating semiconductor and contact, each with two interfaces and its own orientation of the contact, which takes the strain. The learned potential PET-MAD chose each cell's endings and arrangement. Our DFT code then relaxed all but the semiconductor's middle in r²SCAN (PAW, 480 eV). A barrier joins r²SCAN's Fermi level to the bulk's HSE06 band edges through the electrostatic potential in that middle, with spin–orbit coupling in the valence edge. It and the interface energy are means of the cell's two interfaces. The interface energy is against the bulk semiconductor and the strained contact, whose strain energy is the learned potential's, at the chemical potentials given, which are in the middle of any range that is left free, and against the pure element for any added atoms. That with no reservoir has each cell at the potentials that favour it least, of those that the two crystals allow. A relaxation has settled once its forces are under 0.12 eV/Å and the next step promises under 0.03 eV, or once they are under 0.35 eV/Å and two steps have gained under 0.03 eV.", "check_against_measurements": {"summary": "This method failed its comparison with measurements on such contacts. Against published electron barriers of 28 contacts on ZnO and β-Ga₂O₃, it was 0.57 eV off (root mean square), and 0.28 eV too low on average. The difference between two contacts was 0.75 eV off, which is worse than the 0.25 eV of predicting none, as it makes barriers vary with the metal far more than measured ones do. Compounds and interface energies are unchecked. That comparison came before the search was made to favour stoichiometric faces, and a rerun of most of its cases was still worse than predicting none. The calculated gaps of ZnO and β-Ga₂O₃ are only 2.50 and 4.19 eV, against a measured 3.35 (as quoted in Allen's thesis, University of Canterbury, 2008) and 4.88 (as quoted by Mock et al., Physical Review B 96, 245205, 2017), so hole barriers are probably too low. So these values are this method's, and aren't known to be a real contact's.", "properties": {}}, "notes": ["every interface is clean and at 0 K; the search lets the outer 3 to 4 Å of each crystal mix, which for a reactive metal can take up most or all of the contact, as that may be only 11 Å thick", "the search is short and can miss the lowest arrangement, and the barriers have no image lowering or band bending", "the k-mesh is shifted to leave out the zone's centre, so states at a band's very edge aren't sampled; a negative barrier means that the Fermi level lies in the band, and its size is rough", "VASP supplied the band edges' small steps from the k-mesh to the true extrema, and the spin–orbit shift", "in choosing the cells, any more or less O than a stoichiometric face has was priced at whichever end of the semiconductor's range of chemical potentials favours it least"], "caution": "Some of these results are doubtful; see the notes after them.", "electron_barrier_eV": -0.23, "hole_barrier_eV": 2.73, "hse06_band_gap_eV": 2.5, "interface_energy_J_per_m2": -0.43, "interface_energy_with_no_reservoir_J_per_m2": 0.11, "values_are": "means over the cells", "cells_without_a_result": 0, "barrier_standard_error_eV": 0.16, "barrier_standard_error_is": "from the 0.27 eV by which such a contact's cells usually scatter", "chemical_potentials_against_the_elements_eV": {"Zn": -0.21, "O": -3.06, "La": -1.05}, "cells": [{"contact_face": "(0001)", "contact_strains_percent": [3.4, -3.7], "area_angstrom2": 50.8, "formula": "La10O52Zn82", "electron_barrier_eV": -0.29, "hole_barrier_eV": 2.79, "interface_energy_J_per_m2": -0.45, "rough_electron_barriers_at_the_semiconductors_upper_and_lower_faces_from_the_field_in_its_middle_eV": [-0.38, -0.21], "k_mesh": [6, 4, 1], "largest_force_eV_per_angstrom": 0.069, "relaxation_settled": true, "thickest_mixed_layer_angstrom": 4.1, "contact_atoms": 42, "contact_atoms_over_3.6_angstrom_from_the_semiconductors": 22, "structure_from_the_learned_potential": {"lattice_angstrom": [[0.0, 5.226, 0.0], [-9.716, 0.0, 0.0], [-4.52, -2.359, 40.233]], "species": ["Zn", "Zn", "Zn", "Zn", "Zn", "Zn", "Zn", "Zn", "Zn", "La", "La", "O", "Zn", "O", "O", "La", "O", "O", "Zn", "Zn", "O", "Zn", "O", "Zn", "O", "Zn", "O", "Zn", "O", "O", "Zn", "Zn", "Zn", "O", "O", "O", "O", "Zn", "Zn", "Zn", "Zn", "O", "Zn", "O", "Zn", "O", "Zn", "O", "Zn", "O", "Zn", "O", "Zn", "O", "Zn", "O", "Zn", "O", "Zn", "O", "Zn", "O", "Zn", "O", "Zn", "O", "Zn", "O", "Zn", "O", "Zn", "O", "Zn", "O", "Zn", "O", "Zn", "O", "Zn", "O", "Zn", "O", "Zn", "O", "Zn", "O", "Zn", "O", "Zn", "Zn", "Zn", "O", "O", "O", "Zn", "O", "Zn", "Zn", "O", "O", "Zn", "O", "Zn", "O", "O", "Zn", "Zn", "O", "O", "O", "Zn", "La", "O", "La", "La", "Zn", "Zn", "Zn", "Zn", "Zn", "Zn", "Zn", "Zn", "Zn", "Zn", "Zn", "La", "La", "Zn", "Zn", "Zn", "Zn", "Zn", "Zn", "Zn", "Zn", "Zn", "Zn", "La", "La", "Zn", "Zn", "Zn", "Zn"], "cartesian_positions_angstrom": [[-4.581, 5.166, -16.491], [-6.683, 3.763, -16.501], [-0.083, 2.044, -16.344], [-7.194, 1.151, -16.489], [-2.562, 1.368, -15.99], [-2.067, 3.975, -16.176], [-9.018, 4.451, -16.079], [-4.726, 2.647, -15.25], [-7.941, 2.636, -14.583], [-6.097, 5.313, -13.56], [-0.185, 0.34, -13.504], [-8.031, 5.058, -12.26], [-8.045, 2.923, -12.21], [-1.709, 0.728, -12.053], [-4.622, 0.522, -12.039], [-3.301, 2.383, -12.049], [-1.758, 3.187, -10.314], [-4.749, 3.126, -10.286], [-8.09, 5.12, -10.246], [-1.638, 5.148, -10.231], [-8.098, 3.084, -10.299], [-4.831, 5.101, -10.183], [-9.709, 0.555, -9.39], [-0.084, 2.542, -9.428], [-6.473, 0.534, -9.371], [-6.425, 2.516, -9.392], [-3.231, 0.616, -9.293], [-3.226, 2.582, -9.079], [-0.011, 3.198, -7.562], [-6.474, 3.191, -7.542], [-9.711, 5.182, -7.476], [-6.486, 5.173, -7.454], [-3.235, 5.229, -7.381], [-3.239, 3.258, -7.322], [-8.102, 0.602, -6.563], [-4.884, 0.619, -6.538], [-1.587, 0.623, -6.54], [-8.107, 2.586, -6.576], [-1.56, 2.598, -6.493], [-4.914, 2.594, -6.49], [-4.861, 0.004, -4.643], [-4.864, 3.254, -4.663], [-1.616, 0.006, -4.645], [-1.613, 3.255, -4.665], [-8.098, -0.003, -4.662], [-8.098, 3.235, -4.719], [-6.478, 2.62, -3.74], [-6.478, 0.64, -3.74], [-3.239, 2.62, -3.74], [-3.239, 0.64, -3.74], [0.0, 2.62, -3.74], [0.0, 0.64, -3.74], [-3.239, 0.008, -1.87], [-3.239, 3.253, -1.87], [0.0, 0.008, -1.87], [0.0, 3.253, -1.87], [-6.478, 0.008, -1.87], [-6.478, 3.253, -1.87], [-4.858, 2.62, -0.935], [-4.858, 0.64, -0.935], [-1.619, 2.62, -0.935], [-1.619, 0.64, -0.935], [-8.097, 2.62, -0.935], [-8.097, 0.64, -0.935], [-1.619, 0.008, 0.935], [-1.619, 3.253, 0.935], [-8.097, 0.008, 0.935], [-8.097, 3.253, 0.935], [-4.858, 0.008, 0.935], [-4.858, 3.253, 0.935], [-3.239, 2.62, 1.87], [-3.239, 0.64, 1.87], [0.0, 2.62, 1.87], [0.0, 0.64, 1.87], [-6.478, 2.62, 1.87], [-6.478, 0.64, 1.87], [0.0, 0.008, 3.74], [0.0, 3.253, 3.74], [-6.478, 0.008, 3.74], [-6.478, 3.253, 3.74], [-3.239, 0.008, 3.74], [-3.239, 3.253, 3.74], [-1.612, 2.612, 4.63], [-1.614, 0.637, 4.665], [-8.097, 2.619, 4.659], [-8.093, 0.633, 4.712], [-4.867, 2.615, 4.644], [-4.866, 0.635, 4.689], [-1.557, 5.197, 6.49], [-4.92, 5.205, 6.525], [-8.074, 5.218, 6.559], [-1.568, 3.223, 6.522], [-8.101, 3.238, 6.554], [-4.921, 3.225, 6.548], [-3.238, 2.572, 7.29], [-3.23, 0.602, 7.351], [-9.694, 2.589, 7.485], [-6.522, 2.599, 7.502], [-9.702, 0.603, 7.524], [-6.475, 0.612, 7.604], [-3.184, 5.139, 9.119], [-3.203, 3.159, 9.16], [-9.686, 5.169, 9.352], [-6.684, 3.218, 9.409], [-9.696, 3.183, 9.409], [-6.542, 5.212, 9.456], [-1.617, 2.529, 10.166], [-1.637, 0.515, 10.277], [-4.692, 0.278, 10.394], [-8.152, 0.571, 10.473], [-8.224, 2.627, 10.617], [-4.878, 2.687, 10.698], [-2.595, 2.915, 11.89], [-2.789, 0.112, 12.282], [-8.701, 0.213, 12.74], [-7.55, 2.82, 13.141], [-0.947, 2.78, 13.194], [-5.546, 4.17, 13.514], [-5.563, 1.396, 13.552], [-3.64, 2.77, 14.262], [-1.703, 1.401, 15.216], [-1.716, 4.164, 15.237], [-9.255, 2.814, 15.303], [-4.187, 0.166, 15.344], [-7.123, 4.164, 15.419], [-7.146, 1.45, 15.429], [-4.373, 2.801, 17.413], [-9.229, 0.18, 17.538], [-2.622, 0.183, 17.382], [-7.535, 2.8, 17.536], [-6.035, 0.187, 17.408], [-1.196, 2.787, 17.383], [-6.791, 4.122, 19.594], [-1.949, 1.482, 19.506], [-1.94, 4.106, 19.507], [-6.784, 1.476, 19.587], [-4.348, 0.196, 19.498], [-9.222, 2.782, 19.552], [-4.38, 2.819, 21.351], [-9.185, 0.16, 21.593], [-2.694, 0.207, 21.701], [-7.463, 2.797, 21.752], [-6.068, 0.184, 21.786], [-1.194, 2.791, 21.597]]}, "structure_relaxed_in_r2scan": {"lattice_angstrom": [[0.0, 5.226, 0.0], [-9.716, 0.0, 0.0], [-4.462, -2.385, 40.317]], "species": ["Zn", "Zn", "Zn", "Zn", "Zn", "Zn", "Zn", "Zn", "Zn", "La", "La", "O", "Zn", "O", "O", "La", "O", "O", "Zn", "Zn", "O", "Zn", "O", "Zn", "O", "Zn", "O", "Zn", "O", "O", "Zn", "Zn", "Zn", "O", "O", "O", "O", "Zn", "Zn", "Zn", "Zn", "O", "Zn", "O", "Zn", "O", "Zn", "O", "Zn", "O", "Zn", "O", "Zn", "O", "Zn", "O", "Zn", "O", "Zn", "O", "Zn", "O", "Zn", "O", "Zn", "O", "Zn", "O", "Zn", "O", "Zn", "O", "Zn", "O", "Zn", "O", "Zn", "O", "Zn", "O", "Zn", "O", "Zn", "O", "Zn", "O", "Zn", "O", "Zn", "Zn", "Zn", "O", "O", "O", "Zn", "O", "Zn", "Zn", "O", "O", "Zn", "O", "Zn", "O", "O", "Zn", "Zn", "O", "O", "O", "Zn", "La", "O", "La", "La", "Zn", "Zn", "Zn", "Zn", "Zn", "Zn", "Zn", "Zn", "Zn", "Zn", "Zn", "La", "La", "Zn", "Zn", "Zn", "Zn", "Zn", "Zn", "Zn", "Zn", "Zn", "Zn", "La", "La", "Zn", "Zn", "Zn", "Zn"], "cartesian_positions_angstrom": [[-4.601, 5.198, -16.535], [-6.66, 3.78, -16.497], [-0.105, 2.044, -16.436], [-7.194, 1.168, -16.509], [-2.577, 1.369, -16.107], [-2.056, 3.977, -16.244], [-9.029, 4.444, -16.142], [-4.743, 2.661, -15.205], [-7.948, 2.653, -14.618], [-6.1, 5.352, -13.553], [-0.181, 0.353, -13.524], [-8.031, 5.053, -12.247], [-8.108, 2.952, -12.239], [-1.704, 0.708, -12.06], [-4.603, 0.538, -12.022], [-3.299, 2.405, -12.064], [-1.746, 3.195, -10.296], [-4.739, 3.141, -10.267], [-8.083, 5.124, -10.258], [-1.633, 5.155, -10.251], [-8.095, 3.084, -10.307], [-4.816, 5.113, -10.192], [-9.703, 0.556, -9.386], [-0.074, 2.541, -9.433], [-6.467, 0.536, -9.369], [-6.422, 2.52, -9.407], [-3.216, 0.616, -9.275], [-3.216, 2.586, -9.08], [-0.007, 3.199, -7.553], [-6.473, 3.192, -7.539], [-9.708, 5.182, -7.489], [-6.484, 5.174, -7.468], [-3.23, 5.227, -7.384], [-3.237, 3.256, -7.313], [-8.098, 0.602, -6.562], [-4.883, 0.618, -6.535], [-1.582, 0.622, -6.534], [-8.103, 2.586, -6.581], [-1.556, 2.597, -6.493], [-4.914, 2.593, -6.493], [-4.861, 0.003, -4.649], [-4.864, 3.254, -4.657], [-1.615, 0.004, -4.65], [-1.613, 3.255, -4.657], [-8.098, -0.003, -4.67], [-8.098, 3.236, -4.714], [-6.478, 2.62, -3.74], [-6.478, 0.64, -3.74], [-3.239, 2.62, -3.74], [-3.239, 0.64, -3.74], [0.0, 2.62, -3.74], [0.0, 0.64, -3.74], [-3.239, 0.008, -1.87], [-3.239, 3.253, -1.87], [0.0, 0.008, -1.87], [0.0, 3.253, -1.87], [-6.478, 0.008, -1.87], [-6.478, 3.253, -1.87], [-4.858, 2.62, -0.935], [-4.858, 0.64, -0.935], [-1.619, 2.62, -0.935], [-1.619, 0.64, -0.935], [-8.097, 2.62, -0.935], [-8.097, 0.64, -0.935], [-1.619, 0.008, 0.935], [-1.619, 3.253, 0.935], [-8.097, 0.008, 0.935], [-8.097, 3.253, 0.935], [-4.858, 0.008, 0.935], [-4.858, 3.253, 0.935], [-3.239, 2.62, 1.87], [-3.239, 0.64, 1.87], [0.0, 2.62, 1.87], [0.0, 0.64, 1.87], [-6.478, 2.62, 1.87], [-6.478, 0.64, 1.87], [0.0, 0.008, 3.74], [0.0, 3.253, 3.74], [-6.478, 0.008, 3.74], [-6.478, 3.253, 3.74], [-3.239, 0.008, 3.74], [-3.239, 3.253, 3.74], [-1.611, 2.611, 4.639], [-1.614, 0.636, 4.661], [-8.098, 2.617, 4.667], [-8.093, 0.632, 4.706], [-4.868, 2.613, 4.651], [-4.865, 0.634, 4.682], [-1.559, 5.194, 6.492], [-4.921, 5.204, 6.527], [-8.076, 5.216, 6.563], [-1.568, 3.221, 6.522], [-8.106, 3.237, 6.551], [-4.924, 3.225, 6.545], [-3.24, 2.572, 7.302], [-3.23, 0.602, 7.347], [-9.693, 2.586, 7.506], [-6.528, 2.596, 7.514], [-9.705, 0.601, 7.519], [-6.477, 0.609, 7.591], [-3.185, 5.144, 9.125], [-3.188, 3.168, 9.163], [-9.687, 5.167, 9.358], [-6.68, 3.226, 9.395], [-9.694, 3.184, 9.412], [-6.546, 5.213, 9.464], [-1.605, 2.534, 10.192], [-1.642, 0.521, 10.274], [-4.708, 0.299, 10.351], [-8.159, 0.584, 10.441], [-8.211, 2.643, 10.648], [-4.876, 2.687, 10.692], [-2.567, 2.913, 11.9], [-2.782, 0.131, 12.3], [-8.725, 0.215, 12.727], [-7.536, 2.825, 13.147], [-0.95, 2.795, 13.202], [-5.532, 4.174, 13.524], [-5.55, 1.404, 13.567], [-3.63, 2.78, 14.278], [-1.726, 1.409, 15.233], [-1.736, 4.169, 15.246], [-9.263, 2.807, 15.291], [-4.178, 0.17, 15.364], [-7.126, 4.162, 15.408], [-7.148, 1.456, 15.425], [-4.39, 2.797, 17.403], [-9.24, 0.193, 17.533], [-2.626, 0.189, 17.39], [-7.516, 2.81, 17.546], [-6.056, 0.184, 17.417], [-1.212, 2.793, 17.388], [-6.776, 4.114, 19.605], [-1.945, 1.474, 19.523], [-1.93, 4.115, 19.51], [-6.78, 1.479, 19.596], [-4.348, 0.197, 19.506], [-9.229, 2.793, 19.547], [-4.373, 2.82, 21.346], [-9.194, 0.158, 21.573], [-2.664, 0.206, 21.76], [-7.478, 2.795, 21.766], [-6.088, 0.18, 21.811], [-1.221, 2.784, 21.624]]}}, {"contact_face": "(10-10)", "contact_strains_percent": [6.3, -6.9], "area_angstrom2": 67.7, "formula": "La14O65Zn112", "electron_barrier_eV": -0.28, "hole_barrier_eV": 2.78, "interface_energy_J_per_m2": -0.75, "rough_electron_barriers_at_the_semiconductors_upper_and_lower_faces_from_the_field_in_its_middle_eV": [-0.01, -0.55], "k_mesh": [4, 4, 1], "largest_force_eV_per_angstrom": 0.082, "relaxation_settled": true, "thickest_mixed_layer_angstrom": 3.9, "contact_atoms": 62, "contact_atoms_over_3.6_angstrom_from_the_semiconductors": 24, "structure_from_the_learned_potential": {"lattice_angstrom": [[6.478, 0.0, 0.0], [0.0, 10.451, 0.0], [1.847, -4.059, 40.189]], "species": ["Zn", "Zn", "Zn", "Zn", "Zn", "Zn", "Zn", "Zn", "Zn", "Zn", "Zn", "Zn", "Zn", "Zn", "Zn", "Zn", "Zn", "Zn", "La", "La", "La", "O", "Zn", "O", "O", "O", "La", "O", "Zn", "Zn", "O", "O", "Zn", "Zn", "O", "O", "O", "Zn", "O", "Zn", "O", "Zn", "Zn", "Zn", "O", "Zn", "O", "Zn", "O", "Zn", "O", "Zn", "O", "Zn", "O", "Zn", "O", "Zn", "O", "Zn", "O", "Zn", "O", "Zn", "O", "Zn", "O", "Zn", "O", "Zn", "O", "Zn", "O", "Zn", "O", "Zn", "O", "Zn", "O", "Zn", "O", "Zn", "O", "Zn", "O", "Zn", "O", "Zn", "O", "Zn", "O", "Zn", "O", "Zn", "O", "Zn", "O", "Zn", "O", "Zn", "O", "Zn", "O", "Zn", "O", "Zn", "O", "Zn", "Zn", "Zn", "Zn", "O", "O", "O", "O", "Zn", "O", "Zn", "O", "O", "O", "Zn", "Zn", "Zn", "Zn", "O", "Zn", "Zn", "O", "O", "O", "Zn", "O", "O", "Zn", "O", "Zn", "O", "Zn", "O", "Zn", "La", "Zn", "O", "O", "La", "Zn", "O", "La", "O", "La", "Zn", "Zn", "Zn", "Zn", "Zn", "Zn", "Zn", "Zn", "Zn", "Zn", "Zn", "Zn", "Zn", "Zn", "Zn", "Zn", "La", "La", "La", "Zn", "Zn", "Zn", "Zn", "Zn", "Zn", "Zn", "Zn", "Zn", "Zn", "Zn", "Zn", "Zn", "Zn", "Zn", "La", "La", "La", "Zn", "Zn", "Zn"], "cartesian_positions_angstrom": [[4.809, 0.143, -14.796], [2.808, 3.416, -14.908], [0.724, 6.95, -14.475], [4.778, 7.918, -14.283], [5.15, 2.892, -14.323], [0.507, 9.512, -14.086], [3.008, 6.028, -14.052], [2.413, 0.638, -13.929], [0.765, 4.249, -13.848], [5.438, 5.78, -13.072], [6.478, 1.327, -12.964], [2.472, 8.232, -12.907], [4.588, 9.662, -12.41], [3.749, 4.101, -12.492], [4.051, 1.628, -12.332], [6.388, 7.924, -12.018], [1.741, 2.727, -11.92], [4.924, 5.673, -10.717], [1.696, 5.763, -10.699], [1.633, 10.313, -10.662], [5.632, 2.506, -9.588], [6.357, 4.92, -9.536], [2.422, 2.721, -9.469], [3.555, 6.324, -9.419], [6.328, 0.303, -9.282], [3.36, 10.588, -9.256], [4.74, 8.667, -9.257], [3.299, 3.257, -7.727], [3.319, 5.33, -7.658], [0.01, 5.094, -7.534], [6.373, 8.426, -7.493], [6.428, 3.072, -7.462], [0.022, 10.43, -7.314], [3.184, 10.426, -7.3], [3.309, 8.434, -7.358], [1.642, 5.798, -6.694], [4.905, 5.764, -6.581], [1.591, 7.802, -6.629], [4.838, 0.642, -6.504], [1.66, 2.648, -6.567], [1.608, 0.668, -6.47], [4.778, 2.611, -6.472], [4.878, 7.716, -6.359], [4.858, 0.012, -4.619], [4.863, 8.492, -4.617], [4.858, 5.226, -4.643], [4.851, 3.254, -4.669], [1.619, -0.041, -4.598], [1.611, 8.434, -4.739], [1.623, 5.263, -4.71], [1.63, 3.272, -4.723], [3.239, 7.846, -3.74], [3.239, 5.866, -3.74], [3.239, 2.62, -3.74], [3.239, 0.64, -3.74], [6.478, 7.846, -3.74], [6.478, 5.866, -3.74], [6.478, 2.62, -3.74], [6.478, 0.64, -3.74], [6.478, 0.008, -1.87], [6.478, 8.479, -1.87], [6.478, 5.233, -1.87], [6.478, 3.253, -1.87], [3.239, 0.008, -1.87], [3.239, 8.479, -1.87], [3.239, 5.233, -1.87], [3.239, 3.253, -1.87], [4.858, 7.846, -0.935], [4.858, 5.866, -0.935], [4.858, 2.62, -0.935], [4.858, 0.64, -0.935], [1.619, 7.846, -0.935], [1.619, 5.866, -0.935], [1.619, 2.62, -0.935], [1.619, 0.64, -0.935], [1.619, 0.008, 0.935], [1.619, 8.479, 0.935], [1.619, 5.233, 0.935], [1.619, 3.253, 0.935], [4.858, 0.008, 0.935], [4.858, 8.479, 0.935], [4.858, 5.233, 0.935], [4.858, 3.253, 0.935], [6.478, 7.846, 1.87], [6.478, 5.866, 1.87], [6.478, 2.62, 1.87], [6.478, 0.64, 1.87], [3.239, 7.846, 1.87], [3.239, 5.866, 1.87], [3.239, 2.62, 1.87], [3.239, 0.64, 1.87], [3.239, 0.008, 3.74], [3.239, 8.479, 3.74], [3.239, 5.233, 3.74], [3.239, 3.253, 3.74], [6.478, 0.008, 3.74], [6.478, 8.479, 3.74], [6.478, 5.233, 3.74], [6.478, 3.253, 3.74], [1.618, 7.847, 4.655], [1.618, 5.866, 4.67], [1.624, 2.618, 4.648], [1.618, 0.641, 4.673], [4.861, 7.848, 4.661], [4.859, 5.864, 4.672], [4.853, 2.613, 4.657], [4.858, 0.634, 4.687], [4.871, 5.197, 6.503], [1.606, 5.217, 6.505], [1.61, 10.437, 6.51], [4.853, 10.444, 6.537], [1.63, 3.239, 6.543], [4.884, 8.464, 6.554], [1.629, 8.46, 6.549], [4.83, 3.219, 6.563], [0.007, 2.557, 7.383], [3.245, 5.84, 7.428], [3.256, 7.824, 7.423], [6.472, 5.839, 7.465], [3.219, 0.638, 7.468], [0.004, 0.583, 7.497], [0.021, 7.824, 7.486], [3.213, 2.621, 7.508], [3.163, 10.326, 9.255], [3.214, 5.328, 9.261], [6.454, 3.222, 9.256], [0.011, 5.2, 9.289], [0.029, 10.317, 9.336], [3.302, 8.344, 9.344], [0.062, 8.345, 9.407], [3.191, 3.293, 9.484], [4.887, 2.382, 9.985], [4.813, 0.426, 10.133], [1.612, 0.637, 10.289], [1.488, 2.584, 10.298], [1.613, 5.873, 10.325], [4.893, 7.742, 10.313], [4.878, 5.662, 10.416], [1.731, 7.954, 10.494], [4.847, 2.391, 11.99], [1.912, 10.093, 12.009], [3.481, 4.322, 12.083], [4.394, 0.391, 12.062], [1.272, 3.507, 12.096], [5.22, 7.779, 12.29], [0.319, 5.934, 12.403], [6.377, 9.187, 13.054], [2.501, 6.116, 13.128], [6.441, 2.402, 13.59], [5.332, 4.558, 13.79], [3.433, 8.002, 13.739], [3.273, 0.887, 14.282], [1.141, 10.096, 14.938], [4.05, 3.843, 15.252], [0.54, 7.641, 15.279], [5.924, 5.554, 15.653], [5.129, 10.158, 15.698], [2.175, 2.508, 15.916], [2.109, 5.251, 16.32], [2.78, 0.011, 16.835], [4.897, 7.611, 16.808], [4.513, 1.946, 16.903], [0.18, 3.603, 16.98], [0.403, 9.06, 17.31], [0.38, 1.114, 17.198], [2.503, 7.817, 17.036], [4.379, 4.693, 17.597], [4.659, 9.891, 19.201], [0.372, 6.265, 18.914], [2.39, 2.808, 19.172], [3.654, 6.634, 18.993], [5.635, 2.773, 19.154], [1.499, 10.064, 19.225], [2.373, 8.058, 20.615], [4.587, 4.727, 20.531], [0.301, 1.192, 20.833], [4.612, 7.312, 21.383], [0.254, 3.839, 21.456], [2.497, 0.271, 21.55], [0.315, 9.042, 21.5], [2.432, 5.494, 21.436], [4.619, 2.103, 21.531], [4.674, 9.965, 22.384], [0.279, 6.426, 22.164], [2.419, 2.918, 22.274], [0.438, 1.248, 23.927], [2.466, 8.086, 23.794], [4.532, 4.687, 23.807], [5.663, 8.088, 23.777], [1.333, 4.697, 23.8], [3.638, 1.312, 23.91]]}, "structure_relaxed_in_r2scan": {"lattice_angstrom": [[6.478, 0.0, 0.0], [0.0, 10.451, 0.0], [1.873, -4.027, 40.274]], "species": ["Zn", "Zn", "Zn", "Zn", "Zn", "Zn", "Zn", "Zn", "Zn", "Zn", "Zn", "Zn", "Zn", "Zn", "Zn", "Zn", "Zn", "Zn", "La", "La", "La", "O", "Zn", "O", "O", "O", "La", "O", "Zn", "Zn", "O", "O", "Zn", "Zn", "O", "O", "O", "Zn", "O", "Zn", "O", "Zn", "Zn", "Zn", "O", "Zn", "O", "Zn", "O", "Zn", "O", "Zn", "O", "Zn", "O", "Zn", "O", "Zn", "O", "Zn", "O", "Zn", "O", "Zn", "O", "Zn", "O", "Zn", "O", "Zn", "O", "Zn", "O", "Zn", "O", "Zn", "O", "Zn", "O", "Zn", "O", "Zn", "O", "Zn", "O", "Zn", "O", "Zn", "O", "Zn", "O", "Zn", "O", "Zn", "O", "Zn", "O", "Zn", "O", "Zn", "O", "Zn", "O", "Zn", "O", "Zn", "O", "Zn", "Zn", "Zn", "Zn", "O", "O", "O", "O", "Zn", "O", "Zn", "O", "O", "O", "Zn", "Zn", "Zn", "Zn", "O", "Zn", "Zn", "O", "O", "O", "Zn", "O", "O", "Zn", "O", "Zn", "O", "Zn", "O", "Zn", "La", "Zn", "O", "O", "La", "Zn", "O", "La", "O", "La", "Zn", "Zn", "Zn", "Zn", "Zn", "Zn", "Zn", "Zn", "Zn", "Zn", "Zn", "Zn", "Zn", "Zn", "Zn", "Zn", "La", "La", "La", "Zn", "Zn", "Zn", "Zn", "Zn", "Zn", "Zn", "Zn", "Zn", "Zn", "Zn", "Zn", "Zn", "Zn", "Zn", "La", "La", "La", "Zn", "Zn", "Zn"], "cartesian_positions_angstrom": [[4.817, 0.133, -14.849], [2.818, 3.447, -14.917], [0.709, 6.93, -14.426], [4.775, 7.893, -14.286], [5.18, 2.926, -14.32], [0.488, 9.471, -14.068], [2.999, 6.003, -14.088], [2.413, 0.658, -13.956], [0.778, 4.275, -13.828], [5.412, 5.759, -13.107], [6.483, 1.292, -13.02], [2.48, 8.211, -12.95], [4.572, 9.667, -12.455], [3.778, 4.089, -12.468], [4.076, 1.617, -12.36], [6.348, 7.909, -11.995], [1.739, 2.715, -12.006], [4.936, 5.72, -10.73], [1.675, 5.766, -10.691], [1.644, 10.324, -10.696], [5.653, 2.516, -9.604], [6.337, 4.944, -9.516], [2.424, 2.725, -9.492], [3.554, 6.322, -9.421], [6.346, 0.311, -9.271], [3.348, 10.601, -9.243], [4.74, 8.689, -9.264], [3.292, 3.264, -7.734], [3.327, 5.334, -7.678], [0.003, 5.096, -7.54], [6.378, 8.443, -7.48], [6.421, 3.082, -7.45], [0.032, 10.449, -7.332], [3.183, 10.441, -7.305], [3.312, 8.451, -7.332], [1.641, 5.798, -6.696], [4.903, 5.775, -6.572], [1.592, 7.804, -6.646], [4.843, 0.649, -6.498], [1.661, 2.665, -6.585], [1.61, 0.681, -6.463], [4.77, 2.621, -6.478], [4.88, 7.73, -6.364], [4.858, 0.013, -4.633], [4.862, 8.494, -4.606], [4.858, 5.222, -4.653], [4.848, 3.253, -4.659], [1.619, -0.041, -4.613], [1.61, 8.433, -4.729], [1.624, 5.263, -4.727], [1.63, 3.273, -4.718], [3.239, 7.846, -3.74], [3.239, 5.866, -3.74], [3.239, 2.62, -3.74], [3.239, 0.64, -3.74], [6.478, 7.846, -3.74], [6.478, 5.866, -3.74], [6.478, 2.62, -3.74], [6.478, 0.64, -3.74], [6.478, 0.008, -1.87], [6.478, 8.479, -1.87], [6.478, 5.233, -1.87], [6.478, 3.253, -1.87], [3.239, 0.008, -1.87], [3.239, 8.479, -1.87], [3.239, 5.233, -1.87], [3.239, 3.253, -1.87], [4.858, 7.846, -0.935], [4.858, 5.866, -0.935], [4.858, 2.62, -0.935], [4.858, 0.64, -0.935], [1.619, 7.846, -0.935], [1.619, 5.866, -0.935], [1.619, 2.62, -0.935], [1.619, 0.64, -0.935], [1.619, 0.008, 0.935], [1.619, 8.479, 0.935], [1.619, 5.233, 0.935], [1.619, 3.253, 0.935], [4.858, 0.008, 0.935], [4.858, 8.479, 0.935], [4.858, 5.233, 0.935], [4.858, 3.253, 0.935], [6.478, 7.846, 1.87], [6.478, 5.866, 1.87], [6.478, 2.62, 1.87], [6.478, 0.64, 1.87], [3.239, 7.846, 1.87], [3.239, 5.866, 1.87], [3.239, 2.62, 1.87], [3.239, 0.64, 1.87], [3.239, 0.008, 3.74], [3.239, 8.479, 3.74], [3.239, 5.233, 3.74], [3.239, 3.253, 3.74], [6.478, 0.008, 3.74], [6.478, 8.479, 3.74], [6.478, 5.233, 3.74], [6.478, 3.253, 3.74], [1.618, 7.846, 4.66], [1.618, 5.866, 4.662], [1.624, 2.614, 4.655], [1.618, 0.638, 4.666], [4.861, 7.846, 4.664], [4.858, 5.863, 4.663], [4.852, 2.609, 4.664], [4.858, 0.633, 4.679], [4.869, 5.191, 6.503], [1.601, 5.212, 6.507], [1.61, 10.438, 6.518], [4.849, 10.446, 6.546], [1.627, 3.236, 6.536], [4.884, 8.466, 6.536], [1.627, 8.46, 6.538], [4.826, 3.216, 6.554], [0.004, 2.554, 7.394], [3.241, 5.838, 7.411], [3.257, 7.822, 7.421], [6.467, 5.841, 7.447], [3.216, 0.64, 7.462], [0.002, 0.585, 7.484], [0.017, 7.826, 7.489], [3.209, 2.621, 7.524], [3.161, 10.33, 9.274], [3.205, 5.341, 9.257], [6.45, 3.234, 9.241], [-0.003, 5.212, 9.29], [0.027, 10.32, 9.35], [3.318, 8.347, 9.314], [0.052, 8.353, 9.382], [3.199, 3.297, 9.459], [4.896, 2.384, 10.004], [4.814, 0.436, 10.126], [1.603, 0.652, 10.253], [1.492, 2.593, 10.292], [1.597, 5.909, 10.279], [4.89, 7.76, 10.331], [4.859, 5.688, 10.388], [1.74, 7.967, 10.46], [4.854, 2.372, 11.989], [1.92, 10.058, 11.995], [3.505, 4.317, 12.086], [4.368, 0.406, 12.084], [1.294, 3.512, 12.054], [5.249, 7.806, 12.281], [0.347, 5.949, 12.406], [6.346, 9.242, 13.096], [2.536, 6.131, 13.076], [6.487, 2.41, 13.591], [5.338, 4.559, 13.747], [3.452, 7.99, 13.773], [3.3, 0.877, 14.346], [1.168, 10.103, 14.962], [3.989, 3.842, 15.234], [0.506, 7.651, 15.297], [5.92, 5.529, 15.605], [5.121, 10.117, 15.731], [2.148, 2.496, 15.949], [2.066, 5.269, 16.34], [2.784, 0.032, 16.882], [4.867, 7.519, 16.828], [4.519, 1.96, 16.893], [0.167, 3.606, 16.974], [0.364, 9.039, 17.321], [0.348, 1.094, 17.181], [2.476, 7.783, 17.018], [4.374, 4.755, 17.557], [4.645, 9.837, 19.255], [0.338, 6.265, 19.047], [2.396, 2.763, 19.166], [3.645, 6.614, 19.042], [5.658, 2.823, 19.18], [1.476, 10.057, 19.219], [2.382, 8.074, 20.666], [4.544, 4.688, 20.609], [0.288, 1.171, 20.831], [4.597, 7.282, 21.452], [0.267, 3.833, 21.496], [2.48, 0.272, 21.545], [0.306, 9.03, 21.524], [2.426, 5.539, 21.522], [4.622, 2.103, 21.518], [4.666, 9.989, 22.418], [0.277, 6.445, 22.283], [2.444, 2.937, 22.281], [0.437, 1.291, 23.92], [2.491, 8.146, 23.823], [4.528, 4.657, 23.845], [5.683, 8.156, 23.856], [1.331, 4.657, 23.858], [3.65, 1.358, 23.953]]}}, {"contact_face": "(10-10)", "contact_strains_percent": [2.7, -3.7], "area_angstrom2": 67.7, "formula": "La12O67Zn112", "electron_barrier_eV": -0.11, "hole_barrier_eV": 2.6, "interface_energy_J_per_m2": -0.09, "rough_electron_barriers_at_the_semiconductors_upper_and_lower_faces_from_the_field_in_its_middle_eV": [-0.05, -0.16], "k_mesh": [6, 2, 1], "largest_force_eV_per_angstrom": 0.065, "relaxation_settled": true, "thickest_mixed_layer_angstrom": 0.1, "contact_atoms": 60, "contact_atoms_over_3.6_angstrom_from_the_semiconductors": 43, "structure_from_the_learned_potential": {"lattice_angstrom": [[0.0, 5.226, 0.0], [-12.955, 0.0, 0.0], [4.355, 0.358, 39.445]], "species": ["Zn", "Zn", "Zn", "Zn", "Zn", "Zn", "Zn", "Zn", "Zn", "Zn", "Zn", "Zn", "Zn", "Zn", "Zn", "La", "O", "La", "La", "O", "Zn", "O", "Zn", "O", "O", "Zn", "Zn", "O", "O", "O", "O", "Zn", "O", "Zn", "Zn", "Zn", "Zn", "Zn", "O", "Zn", "O", "O", "Zn", "O", "O", "O", "O", "O", "Zn", "Zn", "Zn", "Zn", "Zn", "O", "Zn", "O", "Zn", "O", "Zn", "O", "Zn", "O", "Zn", "O", "Zn", "O", "Zn", "O", "Zn", "O", "Zn", "O", "Zn", "O", "Zn", "O", "Zn", "O", "Zn", "O", "Zn", "O", "Zn", "O", "Zn", "O", "Zn", "O", "Zn", "O", "Zn", "O", "Zn", "O", "Zn", "O", "Zn", "O", "Zn", "O", "Zn", "O", "Zn", "O", "Zn", "O", "Zn", "O", "Zn", "O", "Zn", "O", "Zn", "O", "Zn", "O", "Zn", "Zn", "Zn", "Zn", "O", "O", "O", "O", "O", "O", "Zn", "Zn", "O", "O", "Zn", "Zn", "Zn", "Zn", "Zn", "Zn", "O", "O", "O", "O", "Zn", "O", "O", "O", "Zn", "Zn", "O", "Zn", "La", "O", "La", "La", "Zn", "Zn", "Zn", "Zn", "Zn", "Zn", "Zn", "Zn", "Zn", "Zn", "Zn", "Zn", "Zn", "Zn", "Zn", "La", "La", "La", "Zn", "Zn", "Zn", "Zn", "Zn", "Zn", "Zn", "Zn", "Zn", "Zn", "Zn", "Zn", "Zn", "Zn", "Zn", "La", "La", "La", "Zn", "Zn", "Zn"], "cartesian_positions_angstrom": [[-11.245, 2.476, -15.645], [-6.895, 2.482, -15.676], [-2.556, 2.48, -15.644], [-9.041, 1.094, -15.335], [-4.725, 1.186, -15.203], [-0.442, 1.172, -15.086], [-9.047, 3.739, -15.095], [-4.705, 3.77, -15.043], [-0.454, 3.788, -14.965], [-6.803, 5.058, -14.412], [-11.239, 5.072, -14.349], [-2.596, 5.13, -14.286], [-8.808, 4.991, -13.021], [-4.784, 0.093, -12.952], [-0.599, 0.144, -12.705], [-10.869, 2.381, -12.385], [-11.498, 0.085, -12.24], [-2.861, 2.611, -12.204], [-6.827, 2.513, -12.19], [-8.787, 1.299, -11.858], [-4.837, 5.209, -10.533], [-4.828, 3.06, -10.507], [-1.63, 5.158, -10.418], [-1.732, 3.104, -10.267], [-11.305, 3.071, -10.247], [-8.164, 5.264, -10.232], [-11.376, 5.062, -10.208], [-7.94, 3.306, -10.198], [-6.442, 0.638, -9.452], [-3.27, 0.528, -9.407], [-0.05, 0.513, -9.356], [-0.061, 2.498, -9.346], [-9.79, 0.571, -9.298], [-9.598, 2.558, -9.297], [-6.334, 2.617, -9.204], [-3.329, 2.503, -9.202], [-6.469, 5.243, -7.507], [-3.245, 5.194, -7.484], [-0.008, 3.184, -7.517], [-0.019, 5.166, -7.448], [-9.703, 3.21, -7.469], [-3.254, 3.214, -7.44], [-9.733, 5.188, -7.406], [-6.444, 3.262, -7.42], [-4.858, 0.623, -6.566], [-8.081, 0.624, -6.569], [-1.638, 0.601, -6.558], [-11.362, 0.599, -6.539], [-11.343, 2.581, -6.541], [-1.604, 2.58, -6.518], [-8.09, 2.605, -6.509], [-4.849, 2.593, -6.458], [-4.858, 0.015, -4.657], [-4.857, 3.265, -4.65], [-1.62, 0.001, -4.654], [-1.618, 3.245, -4.686], [-11.339, -0.007, -4.643], [-11.336, 3.238, -4.695], [-8.094, 0.011, -4.659], [-8.096, 3.256, -4.676], [-6.478, 2.62, -3.74], [-6.478, 0.64, -3.74], [-3.239, 2.62, -3.74], [-3.239, 0.64, -3.74], [0.0, 2.62, -3.74], [0.0, 0.64, -3.74], [-9.716, 2.62, -3.74], [-9.716, 0.64, -3.74], [-3.239, 0.008, -1.87], [-3.239, 3.253, -1.87], [0.0, 0.008, -1.87], [0.0, 3.253, -1.87], [-9.716, 0.008, -1.87], [-9.716, 3.253, -1.87], [-6.478, 0.008, -1.87], [-6.478, 3.253, -1.87], [-4.858, 2.62, -0.935], [-4.858, 0.64, -0.935], [-1.619, 2.62, -0.935], [-1.619, 0.64, -0.935], [-11.336, 2.62, -0.935], [-11.336, 0.64, -0.935], [-8.097, 2.62, -0.935], [-8.097, 0.64, -0.935], [-1.619, 0.008, 0.935], [-1.619, 3.253, 0.935], [-11.336, 0.008, 0.935], [-11.336, 3.253, 0.935], [-8.097, 0.008, 0.935], [-8.097, 3.253, 0.935], [-4.858, 0.008, 0.935], [-4.858, 3.253, 0.935], [-3.239, 2.62, 1.87], [-3.239, 0.64, 1.87], [0.0, 2.62, 1.87], [0.0, 0.64, 1.87], [-9.716, 2.62, 1.87], [-9.716, 0.64, 1.87], [-6.478, 2.62, 1.87], [-6.478, 0.64, 1.87], [0.0, 0.008, 3.74], [0.0, 3.253, 3.74], [-9.716, 0.008, 3.74], [-9.716, 3.253, 3.74], [-6.478, 0.008, 3.74], [-6.478, 3.253, 3.74], [-3.239, 0.008, 3.74], [-3.239, 3.253, 3.74], [-1.621, 2.618, 4.653], [-1.619, 0.638, 4.68], [-11.335, 2.617, 4.657], [-11.335, 0.634, 4.694], [-8.095, 2.621, 4.658], [-8.097, 0.64, 4.68], [-4.859, 2.623, 4.653], [-4.859, 0.646, 4.653], [-4.858, 5.195, 6.463], [-8.103, 5.212, 6.514], [-1.612, 5.213, 6.517], [-11.332, 5.221, 6.545], [-1.634, 3.234, 6.55], [-11.33, 3.236, 6.554], [-8.077, 3.233, 6.558], [-4.861, 3.225, 6.553], [-3.263, 0.61, 7.435], [-6.455, 0.611, 7.438], [-0.007, 2.599, 7.439], [-9.706, 2.6, 7.45], [-0.008, 0.618, 7.489], [-9.701, 0.618, 7.494], [-3.243, 2.59, 7.47], [-6.47, 2.592, 7.488], [-6.381, 5.137, 9.207], [-3.348, 5.146, 9.214], [-0.071, 5.205, 9.325], [-9.616, 5.206, 9.327], [-0.03, 3.219, 9.332], [-9.687, 3.218, 9.35], [-3.27, 3.174, 9.376], [-6.441, 3.168, 9.405], [-11.341, 2.616, 10.2], [-1.746, 0.575, 10.232], [-11.323, 0.592, 10.244], [-7.957, 0.567, 10.272], [-1.621, 2.646, 10.387], [-8.107, 2.634, 10.411], [-4.856, 0.471, 10.494], [-4.838, 2.616, 10.48], [-6.714, 0.246, 12.217], [-11.506, 2.999, 12.194], [-2.793, 0.246, 12.244], [-11.204, 0.169, 12.471], [-0.62, 2.922, 12.673], [-8.742, 2.945, 12.773], [-4.735, 2.898, 12.897], [-2.581, 2.834, 14.275], [-11.167, 2.815, 14.28], [-6.787, 2.81, 14.333], [-9.005, 1.51, 14.9], [-0.41, 1.516, 14.924], [-9.01, 4.154, 14.958], [-0.411, 4.146, 14.972], [-4.694, 1.496, 15.034], [-4.7, 4.153, 15.08], [-6.88, 0.22, 15.641], [-2.531, 0.22, 15.646], [-11.194, 0.219, 15.657], [-2.528, 2.834, 17.361], [-6.884, 2.836, 17.376], [-11.183, 2.839, 17.297], [-0.396, 0.227, 17.29], [-4.713, 0.223, 17.336], [-9.021, 0.23, 17.282], [-2.539, 0.22, 18.925], [-6.88, 0.221, 18.954], [-11.176, 0.224, 18.905], [-0.372, 1.536, 19.649], [-4.714, 1.537, 19.65], [-9.033, 1.534, 19.67], [-0.371, 4.147, 19.672], [-4.715, 4.148, 19.693], [-9.034, 4.146, 19.693], [-2.533, 2.838, 20.415], [-6.884, 2.836, 20.442], [-11.178, 2.834, 20.407], [-2.528, 0.224, 21.981], [-6.896, 0.224, 22.056], [-11.166, 0.223, 22.005], [-0.369, 2.857, 22.034], [-4.709, 2.841, 21.986], [-9.045, 2.846, 22.077]]}, "structure_relaxed_in_r2scan": {"lattice_angstrom": [[0.0, 5.226, 0.0], [-12.955, 0.0, 0.0], [4.336, 0.388, 39.606]], "species": ["Zn", "Zn", "Zn", "Zn", "Zn", "Zn", "Zn", "Zn", "Zn", "Zn", "Zn", "Zn", "Zn", "Zn", "Zn", "La", "O", "La", "La", "O", "Zn", "O", "Zn", "O", "O", "Zn", "Zn", "O", "O", "O", "O", "Zn", "O", "Zn", "Zn", "Zn", "Zn", "Zn", "O", "Zn", "O", "O", "Zn", "O", "O", "O", "O", "O", "Zn", "Zn", "Zn", "Zn", "Zn", "O", "Zn", "O", "Zn", "O", "Zn", "O", "Zn", "O", "Zn", "O", "Zn", "O", "Zn", "O", "Zn", "O", "Zn", "O", "Zn", "O", "Zn", "O", "Zn", "O", "Zn", "O", "Zn", "O", "Zn", "O", "Zn", "O", "Zn", "O", "Zn", "O", "Zn", "O", "Zn", "O", "Zn", "O", "Zn", "O", "Zn", "O", "Zn", "O", "Zn", "O", "Zn", "O", "Zn", "O", "Zn", "O", "Zn", "O", "Zn", "O", "Zn", "O", "Zn", "Zn", "Zn", "Zn", "O", "O", "O", "O", "O", "O", "Zn", "Zn", "O", "O", "Zn", "Zn", "Zn", "Zn", "Zn", "Zn", "O", "O", "O", "O", "Zn", "O", "O", "O", "Zn", "Zn", "O", "Zn", "La", "O", "La", "La", "Zn", "Zn", "Zn", "Zn", "Zn", "Zn", "Zn", "Zn", "Zn", "Zn", "Zn", "Zn", "Zn", "Zn", "Zn", "La", "La", "La", "Zn", "Zn", "Zn", "Zn", "Zn", "Zn", "Zn", "Zn", "Zn", "Zn", "Zn", "Zn", "Zn", "Zn", "Zn", "La", "La", "La", "Zn", "Zn", "Zn"], "cartesian_positions_angstrom": [[-11.231, 2.454, -15.633], [-6.861, 2.461, -15.68], [-2.546, 2.472, -15.689], [-9.019, 1.089, -15.395], [-4.687, 1.166, -15.26], [-0.438, 1.146, -15.142], [-9.021, 3.728, -15.168], [-4.692, 3.761, -15.102], [-0.452, 3.783, -15.008], [-6.775, 5.065, -14.446], [-11.215, 5.065, -14.382], [-2.602, 5.116, -14.352], [-8.798, 5.019, -13.074], [-4.785, 0.074, -12.96], [-0.615, 0.14, -12.718], [-10.885, 2.388, -12.362], [-11.551, 0.08, -12.253], [-2.839, 2.599, -12.2], [-6.847, 2.498, -12.199], [-8.803, 1.274, -11.824], [-4.833, 5.215, -10.54], [-4.835, 3.103, -10.472], [-1.631, 5.187, -10.432], [-1.735, 3.138, -10.251], [-11.308, 3.091, -10.228], [-8.174, 5.278, -10.235], [-11.382, 5.078, -10.231], [-7.957, 3.324, -10.204], [-6.457, 0.658, -9.445], [-3.263, 0.556, -9.401], [-0.037, 0.529, -9.351], [-0.071, 2.506, -9.352], [-9.804, 0.582, -9.29], [-9.596, 2.565, -9.299], [-6.345, 2.634, -9.21], [-3.34, 2.524, -9.204], [-6.467, 5.255, -7.522], [-3.243, 5.206, -7.5], [-0.01, 3.189, -7.51], [-0.02, 5.171, -7.462], [-9.704, 3.214, -7.463], [-3.255, 3.227, -7.431], [-9.736, 5.193, -7.414], [-6.447, 3.274, -7.417], [-4.858, 0.63, -6.562], [-8.083, 0.629, -6.566], [-1.636, 0.606, -6.553], [-11.365, 0.602, -6.533], [-11.346, 2.581, -6.546], [-1.607, 2.582, -6.522], [-8.09, 2.608, -6.511], [-4.852, 2.599, -6.462], [-4.858, 0.016, -4.669], [-4.858, 3.266, -4.644], [-1.62, 0.002, -4.663], [-1.619, 3.246, -4.68], [-11.339, -0.007, -4.651], [-11.336, 3.238, -4.69], [-8.094, 0.012, -4.669], [-8.095, 3.257, -4.67], [-6.478, 2.62, -3.74], [-6.478, 0.64, -3.74], [-3.239, 2.62, -3.74], [-3.239, 0.64, -3.74], [0.0, 2.62, -3.74], [0.0, 0.64, -3.74], [-9.716, 2.62, -3.74], [-9.716, 0.64, -3.74], [-3.239, 0.008, -1.87], [-3.239, 3.253, -1.87], [0.0, 0.008, -1.87], [0.0, 3.253, -1.87], [-9.716, 0.008, -1.87], [-9.716, 3.253, -1.87], [-6.478, 0.008, -1.87], [-6.478, 3.253, -1.87], [-4.858, 2.62, -0.935], [-4.858, 0.64, -0.935], [-1.619, 2.62, -0.935], [-1.619, 0.64, -0.935], [-11.336, 2.62, -0.935], [-11.336, 0.64, -0.935], [-8.097, 2.62, -0.935], [-8.097, 0.64, -0.935], [-1.619, 0.008, 0.935], [-1.619, 3.253, 0.935], [-11.336, 0.008, 0.935], [-11.336, 3.253, 0.935], [-8.097, 0.008, 0.935], [-8.097, 3.253, 0.935], [-4.858, 0.008, 0.935], [-4.858, 3.253, 0.935], [-3.239, 2.62, 1.87], [-3.239, 0.64, 1.87], [0.0, 2.62, 1.87], [0.0, 0.64, 1.87], [-9.716, 2.62, 1.87], [-9.716, 0.64, 1.87], [-6.478, 2.62, 1.87], [-6.478, 0.64, 1.87], [0.0, 0.008, 3.74], [0.0, 3.253, 3.74], [-9.716, 0.008, 3.74], [-9.716, 3.253, 3.74], [-6.478, 0.008, 3.74], [-6.478, 3.253, 3.74], [-3.239, 0.008, 3.74], [-3.239, 3.253, 3.74], [-1.62, 2.616, 4.66], [-1.619, 0.636, 4.674], [-11.336, 2.615, 4.663], [-11.336, 0.633, 4.687], [-8.095, 2.618, 4.663], [-8.097, 0.638, 4.67], [-4.859, 2.62, 4.659], [-4.858, 0.645, 4.644], [-4.856, 5.192, 6.465], [-8.102, 5.207, 6.513], [-1.613, 5.209, 6.523], [-11.338, 5.215, 6.548], [-1.631, 3.232, 6.541], [-11.336, 3.234, 6.544], [-8.081, 3.23, 6.547], [-4.861, 3.224, 6.542], [-3.262, 0.61, 7.429], [-6.456, 0.61, 7.42], [-0.009, 2.597, 7.451], [-9.709, 2.596, 7.448], [-0.01, 0.616, 7.487], [-9.704, 0.615, 7.475], [-3.242, 2.589, 7.474], [-6.472, 2.589, 7.491], [-6.376, 5.137, 9.203], [-3.361, 5.152, 9.222], [-0.075, 5.207, 9.34], [-9.619, 5.199, 9.318], [-0.019, 3.227, 9.327], [-9.703, 3.22, 9.326], [-3.257, 3.186, 9.357], [-6.456, 3.172, 9.384], [-11.337, 2.628, 10.213], [-1.746, 0.592, 10.223], [-11.32, 0.601, 10.222], [-7.968, 0.575, 10.23], [-1.626, 2.653, 10.382], [-8.114, 2.633, 10.397], [-4.873, 0.504, 10.436], [-4.841, 2.6, 10.464], [-6.806, 0.238, 12.216], [-11.506, 3.016, 12.197], [-2.76, 0.246, 12.256], [-11.158, 0.192, 12.445], [-0.598, 2.89, 12.655], [-8.761, 2.883, 12.751], [-4.736, 2.897, 12.858], [-2.578, 2.847, 14.288], [-11.152, 2.833, 14.288], [-6.787, 2.836, 14.322], [-8.996, 1.527, 14.928], [-0.407, 1.528, 14.927], [-8.994, 4.151, 14.966], [-0.412, 4.142, 14.985], [-4.692, 1.502, 14.998], [-4.696, 4.175, 15.043], [-6.869, 0.234, 15.658], [-2.537, 0.233, 15.66], [-11.18, 0.225, 15.652], [-2.544, 2.843, 17.391], [-6.878, 2.843, 17.394], [-11.189, 2.845, 17.32], [-0.397, 0.243, 17.29], [-4.716, 0.224, 17.339], [-9.023, 0.235, 17.278], [-2.55, 0.223, 18.985], [-6.889, 0.226, 19.014], [-11.177, 0.231, 18.945], [-0.379, 1.532, 19.701], [-4.722, 1.538, 19.674], [-9.031, 1.533, 19.73], [-0.378, 4.154, 19.729], [-4.723, 4.147, 19.74], [-9.032, 4.148, 19.743], [-2.54, 2.843, 20.437], [-6.892, 2.841, 20.463], [-11.18, 2.839, 20.416], [-2.546, 0.224, 22.061], [-6.899, 0.227, 22.135], [-11.169, 0.227, 22.052], [-0.361, 2.837, 22.118], [-4.724, 2.838, 22.065], [-9.041, 2.843, 22.182]]}}], "notes_on_the_results": {"notes": ["in cells 1 and 2 one or more of the contact's atoms have at least four O neighbours, as in their oxide, which the mixed layer's thickness can miss; the barrier is that of this reacted interface", "at electron barriers under 0.37 eV the Fermi level is inside r²SCAN's own conduction band, whose electrons may hold the barrier up", "in 2 of its 3 cells the two crystals have mixed, so the interface isn't abrupt: the barrier there is that of the mixed layer found, and not of the contact's own crystal and face, and the interface energy includes the heat of that reaction, as far as this thin cell and short search let it go", "the search could add or remove atoms at the chemical potentials given, as if from a reservoir, and the interface energy includes what that gained; had the two crystals been their only source, with pure elements left over, the same cells would give 0.11 J/m², or less if those elements reacted in turn"]}, "run_times": ["structure search with the learned potential PET-MAD, 4 runs (144 to 191 atoms): 651 to 975 s each on 16 vCPUs (AMD EPYC).", "r²SCAN relaxation in our DFT code, 3 runs (144 to 191 atoms): 117 to 823 s each on 16 vCPUs (AMD EPYC, Intel Xeon).", "r²SCAN single point in our DFT code (144 atoms): 1,335 s on 16 vCPUs (Intel Xeon).", "r²SCAN single point in our DFT code (191 atoms): 287 s on 60 vCPUs (Intel Xeon).", "r²SCAN single point in our DFT code (191 atoms): 365 s on 16 vCPUs (Intel Xeon)."]}